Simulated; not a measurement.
{"formula": "AgPdRhO4", "space_group": "Imma", "property": "Bader charges", "method": {"name": "r²SCAN, with Bader's analysis of the density", "program": "our DFT code", "known_error": "In our tests on over 100 crystals, our DFT code's and VASP's mean charges of an element differed by 0.01 e in the median, and by about 0.3 e at most, in perchlorates, where our DFT code's match a calculation with all the electrons."}, "notes": ["A Bader charge is not an oxidation state: in a salt it's usually smaller, and in an alloy it also counts how the atoms share the space.", "Our own script averages the atoms' charges, and gives any maximum of the density on a bond between two like atoms of a non-metal or metalloid to those atoms.", "The remaining notes are on the crystal's structure and ground state.", "r²SCAN puts Cu's and Ag's filled d levels too high, so such a compound's gap is typically 0.8 to 1.5 eV too narrow, and can close."], "values": {"mean_charges_e": {"Ag": 0.77, "Pd": 1.38, "Rh": 1.4, "O": -0.89}, "mean_basin_volumes_Å3": {"Ag": 19.4, "Pd": 11.9, "Rh": 12.3, "O": 10.6}}, "structure": {"cell": {"a": 6.246, "b": 6.291, "c": 8.769}, "sites": [["Ag", "4e", 0, 0.25, 0.6283], ["Pd", "4a", 0, 0, 0], ["Rh", "4c", 0.25, 0.25, 0.25], ["O", "8h", 0, 0.0427, 0.2299], ["O", "8i", 0.2096, 0.25, 0.0187]], "relaxed_in": "r²SCAN", "starting_structure": "a calculated one from the Alexandria database"}, "ground_state": {"method": "r²SCAN", "program": "our DFT code", "energy_above_hull_meV_per_atom": 43, "magnetic_order": "none"}, "run_times": {"this_property": ["Our DFT code, r²SCAN single point with Bader charges (14 atoms, 6×6×6 k-mesh): 22 s on 4 vCPUs (AMD EPYC)."]}}